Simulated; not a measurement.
{"formula": "KIn5S8", "space_group": "C2/m", "property": "refractive index and optical absorption", "method": {"name": "r²SCAN by independent particles, moved to HSE06's gap, without excitons, local fields, phonons or spin–orbit coupling", "program": "dft", "known_error": "In our tests on 54 crystals with direct gaps over 1.2 eV, it missed the refractive index measured below the gap by 3% on average, while Abbe numbers were about a quarter too high, and absorption near the edge was often only half the measured."}, "notes": ["The onsets share the error of HSE06's gap. In our tests on 150 semiconductors to which it gave 1 to 4 eV, HSE06 missed the measured gap by 0.3 eV on average, and was up to about 1 eV too narrow in ionic ones.", "The remaining notes are on the crystal's structure and ground state.", "The gap in r²SCAN is typically 20 to 30% too narrow, by our tests."], "values": {"refractive_index_at_long_wavelengths": 2.49, "electronic_permittivity": 6.18, "refractive_index_at_589_nm": 2.67, "refractive_index_at_589_nm_by_polarisation": {"at 48° from c": 2.65, "along b": 2.66, "at 35° from a": 2.72}, "birefringence_at_long_wavelengths": 0.058, "birefringence_at_589_nm": 0.076, "abbe_number": null, "onset_of_direct_absorption_at_1_per_μm_eV": 2.69, "onset_above_band_gap_eV": 0.36, "onset_of_direct_absorption_at_10_per_μm_eV": 3.12, "direct_absorption_at_589_nm_per_μm": 0, "efficiency_of_an_ideal_solar_cell_0.5_μm_thick_by_direct_absorption_percent": 7.7}, "structure": {"cell": {"a": 19.099, "b": 3.878, "c": 9.316, "beta": 103.46}, "sites": [["K", "2a", 0, 0, 0], ["In", "2d", 0, 0.5, 0.5], ["In", "4i", 0.145, 0, 0.4091], ["In", "4i", 0.2129, 0, 0.8379], ["S", "4i", 0.0857, 0, 0.6241], ["S", "4i", 0.2618, 0, 0.3454], ["S", "4i", 0.3355, 0, 0.0251], ["S", "4i", 0.4315, 0, 0.7159]], "relaxed_in": "r²SCAN", "starting_structure": "a calculated one from the Materials Project"}, "ground_state": {"method": "r²SCAN", "program": "dft", "energy_above_hull_meV_per_atom": 0, "magnetic_order": "none"}, "notes_on_the_results": {"notes": ["Every transition is moved up by 0.40 eV, which makes the least direct gap 2.40 eV, as in HSE06. The band gap in HSE06 is 2.33 eV, and without phonons nothing is absorbed between the two.", "The transition across r²SCAN's least direct gap, at Γ, is forbidden or nearly so: its Kane energy 2|p|²/m is under 0.01 eV. The first transition at that point whose mean Kane energy is 1 eV or more lies 0.23 eV higher.", "Some polarisation reaches 1 per μm at 2.63 eV, and at 2.87 eV all of them do, a spread of 0.25 eV. The first polarisation lies at 4° from c and the last nearly perpendicular to the bc plane, 88° apart.", "Up to 9 eV, the mean ε₂, smoothed, has peaks of 9.1 at 5.7 eV and 9.4 at 6.4 eV.", "The mean index rises by 0.1998 from 656 to 486 nm, for an Abbe number of 8.4, which doesn't count, since the crystal absorbs at or near those wavelengths.", "Sunlight (AM1.5G) offers 8.6 mA/cm² above the band gap of 2.33 eV, of which a film 500 nm thick on a mirror, with no reflection at its front, absorbs 4.2 by direct transitions. With only the radiative loss of a perfect absorber with that gap, a film's efficiency would be 7.7%."]}, "run_times": {"this_property": ["HSE06 single point with band energies (14 atoms, 36 k-points, bands at 5 k-points): 25 s on 16 vCPUs (AMD EPYC).", "r²SCAN single point with independent-particle optics, 2 runs (14 atoms, 60 k-points): 18 s (1 k-point for the optics, 25 empty bands) and 6.8 min (62 empty bands) on 4 vCPUs (AMD EPYC).", "Together these used 35 vCPU-minutes."]}}